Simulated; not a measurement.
{"formula": "Mg4PtAu2", "space_group": "R-3m", "property": "electric field gradients and quadrupole couplings", "method": {"name": "r²SCAN", "program": "dft", "known_error": "These runs use's own PAW data, which differ from the ground state's."}, "notes": ["The gradients are for atoms at rest. Vzz is the tensor's principal value of largest size. A coupling is the size of eQVzz/h, for the isotope's tabulated quadrupole moment Q (Stone, IAEA, INDC(NDS)-0833, 2021). A site's number counts its element's sites in the structure's order.", "Spin–orbit coupling is left out, which can move the gradients at and beside Pt and Au. In our tests it moved some heavy elements' by next to nothing, and Bi's in Bi₂Se₃ by over half."], "caution": "Some of these results are doubtful; see the notes after them.", "values": {"sites": {"Mg1": {"Vzz_1e21_V_per_m2": -1.79, "asymmetry": 0.0, "isotope": "25Mg", "quadrupole_coupling_size_MHz": 8.61, "highest_NQR_line_MHz": 2.58}, "Mg2": {"Vzz_1e21_V_per_m2": 1.62, "asymmetry": 0.0, "isotope": "25Mg", "quadrupole_coupling_size_MHz": 7.82, "highest_NQR_line_MHz": 2.35}, "Pt": {"Vzz_1e21_V_per_m2": null}, "Au": {"Vzz_1e21_V_per_m2": -6.27, "asymmetry": 0.0, "Vzz_axis": "along c (towards a neighbouring Mg)", "isotope": "197Au", "quadrupole_coupling_size_MHz": 83.0, "highest_NQR_line_MHz": 41.5}}}, "structure": {"cell": {"a": 4.51, "c": 22.046}, "sites": [["Mg", "6c", 0, 0, 0.1264], ["Mg", "6c", 0, 0, 0.3757], ["Pt", "3a", 0, 0, 0], ["Au", "6c", 0, 0, 0.2508]], "relaxed_in": "r²SCAN", "starting_structure": "a calculated one from the Alexandria database"}, "ground_state": {"method": "r²SCAN", "program": "dft", "energy_above_hull_meV_per_atom": 2, "magnetic_order": "none"}, "notes_on_the_results": {"notes": ["In 10²¹ V/m², Vzz comes out as −1.19 (asymmetry 0.00) at Pt. That isn't given as a value, since it changes much with the k-points.", "At Au, a coarser mesh of k-points changes the gradient by 9%.", "By Löwdin's projections in the DFT code, Au's d orbitals hold 9.84 electrons, and dxy + dx²−y² − (dxz + dyz)/2 − dz² is 0.00, with z along the axis of Vzz. These counts move charge from anions to cations, so they compare only between sites with like neighbours, and to about 0.03 electron. A positive imbalance makes Vzz more positive, but uneven p orbitals, which aren't counted, often outweigh it.", "The gradient at Au is less sure than the known error says. Those of linear gold(I) were 11 to 38% too small, and those of square-planar gold(III) up to 1.9 mm/s off, most of all where the measured one is near zero.", "At Mg1 and Mg2, a coarser mesh of k-points may change the gradient by up to a quarter, or by 0.04 × 10²¹ V/m² where it is small."]}, "run_times": {"this_property": ["r²SCAN single point with electric field gradients (7 atoms, 2,916 k-points): 35 s on 4 vCPUs (Intel Xeon).", "r²SCAN single point with electric field gradients on a coarser k-mesh as a check (7 atoms, 1,372 k-points): 44 s on 4 vCPUs (Intel Xeon).", "r²SCAN single point (7 atoms, 864 k-points): 21 s on 4 vCPUs (AMD EPYC).", "Together these used 6.7 vCPU-minutes."]}}